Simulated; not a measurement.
{"formula": "CuInSiTe4", "space_group": "I-4", "property": "second-order optical susceptibility", "method": {"name": "r²SCAN perturbation theory to third order, for the electrons at low frequency with the ions held, on the structure from r²SCAN+rVV10", "program": "The DFT code, with our own scripts for the figures over directions", "known_error": "In our tests on CdTe, ZnGeP₂, GaAs and ZnO, whose gaps in r²SCAN are under 1.5 eV, the largest entries were 1.2, 1.2, 1.35 and 3.2 times those measured with infrared light (ZnO's by Zu et al., arXiv:2304.14532), and a smaller entry was far rougher."}, "notes": ["The response has local fields but no excitons, and keeps r²SCAN's own gap, which is about 1.3 eV on its k-mesh, though a mesh can miss the band edges.", "d is half of χ⁽²⁾, in Voigt's notation with x, y and z along a, b and c. Symmetry, and Kleinman's at low frequency, gives the entries that aren't listed, and all change sign in the inverted crystal.", "A powder's d is Kurtz and Perry's root mean square over orientations, which ignores phase matching. The largest d is a size, without its sign.", "Copper's filled 3d levels lie too high in r²SCAN, which often makes the gap far too narrow, so the electrons' response may be several times too large.", "The values leave out spin–orbit coupling.", "The remaining notes are on the crystal's structure and ground state.", "r²SCAN+rVV10 puts Cu's and Ag's filled d levels too high, so such a compound's gap is typically 0.6 to 1.1 eV too narrow, and can close.", "With spin–orbit coupling a gap in r²SCAN+rVV10 is usually too narrow, so it needn't be nearer the real one than the gap without."], "structure": {"cell": {"a": 6.192, "c": 11.266}, "sites": [["Cu", "2a", 0, 0, 0], ["In", "2b", 0, 0, 0.5], ["Si", "2c", 0, 0.5, 0.25], ["Te", "8g", 0.2335, 0.2324, 0.1383]], "relaxed_in": "r²SCAN+rVV10", "starting_structure": "a calculated one, made by putting other elements into a structure from the Materials Project or the Crystallography Open Database and relaxing it with the learned potential PET-OMat"}, "values": {"powder_d_pm_per_V": 93.9, "largest_d_with_pump_and_harmonic_polarised_alike_pm_per_V": 128, "light_polarised_for_that_d": "at θ = 55° from z and φ = 29° from x", "d_pm_per_V": {"d14": 93.3, "d31": 60.3}, "refractive_indices_for_light_polarised": {"across c": 3.124, "along c": 3.126}, "miller_ratio_pm_per_V": 0.139}, "ground_state": {"method": "r²SCAN+rVV10", "program": "dft", "energy_above_hull_meV_per_atom": 18, "magnetic_order": "none"}, "notes_on_the_results": {"notes": ["Miller's ratio is the powder's d over the cube of the mean linear susceptibility. The run bounds its own numerical error at 0.01 pm/V in an entry of d."]}, "run_times": {"this_property": ["r²SCAN DFPT Raman tensors and χ⁽²⁾ with their ground state (7 atoms, 4×4×4 k-mesh, 9×9×9 k-mesh for the density and further k-points of its own for the field's response): 7.4 min on 16 vCPUs (AMD EPYC)."]}}